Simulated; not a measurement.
{"formula": "Zn4TeSe3", "space_group": "P-43m", "property": "a calculation that gave no result", "of": {"calculation": "a search for hops in a learned potential", "settings": {"ion": "Se", "by": "interstitial"}}, "method": {"name": "a search for hops in a learned potential, for the crystal as relaxed in r²SCAN+rVV10", "program": "UPET 0.3.1, and the DFT code"}, "notes": ["The remaining notes are on the crystal's structure and ground state.", "The gap in r²SCAN+rVV10 is typically 20 to 30% too narrow, by our tests.", "With spin–orbit coupling a gap in r²SCAN+rVV10 is usually too narrow, so it needn't be nearer the real one than the gap without."], "structure": {"cell": {"a": 5.754}, "sites": [["Zn", "4e", 0.2591, 0.2591, 0.2591], ["Te", "1a", 0, 0, 0], ["Se", "3c", 0, 0.5, 0.5]], "relaxed_in": "r²SCAN+rVV10", "starting_structure": "an ordered model of a disordered alloy, made by putting other elements into a structure from the Materials Project or the Crystallography Open Database and relaxing it with the learned potential PET-OMat"}, "ground_state": {"method": "r²SCAN+rVV10", "program": "dft", "energy_above_hull_meV_per_atom": 20, "magnetic_order": "none"}, "notes_on_the_results": {"notes": ["No barrier is given for interstitial Se, since the learned potential PET-MAD lets the extra Se bond to another, as a neutral atom would and an ion wouldn't, so it may have missed the ion's own hops. So DFT had no sound path to calculate. The search ran in the learned potential PET-MAD, in a supercell of 64 atoms that repeats every 11.5 Å, with the crystal's lattice held. The interstitial and its saddles were then relaxed again in a cell of 256 atoms (19.9 Å), whose energies are given. The potential has no notion of charge. The interstitial can rest in several forms. Form A is a pair of Se atoms 2.32 Å apart that share one Se site. Form B, which is 0.40 eV higher, is a pair of Se atoms 2.40 Å apart that share one Se site. Form C, which is 0.82 eV higher, is at (0.06, 0.15, 0.78), with 2 Zn at 2.30 to 2.67 Å and 1 Te at 2.53 Å (1 atom of Te has moved 1.1 Å). Energies are counted from the interstitial's lowest form. The interstitial's lowest hops are one from form A to form A, of 1.16 Å along ⟨110⟩, with its saddle at 0.09 eV; one from form A to form A, in which 3 atoms move together, by 1.97, 1.22 and 1.22 Å, at 0.61 eV; one from form A to form A, in which 3 atoms move together, by 1.93, 1.22 and 1.22 Å, at 0.61 eV; one from form A to form B, in which 2 atoms move together, by 1.92 and 0.96 Å, at 0.74 eV. Of 13 candidate hops, 6 were followed to a saddle, and 2 of those proved to be several hops in a row. As the potential relaxes them, without DFT, the hops that it followed to a saddle cross the crystal in all three directions at 0.61 eV. That figure doesn't count as a value. Every barrier, place, length and energy here, but the perfect crystal's, comes from structures that the learned potential relaxed and DFT didn't. In the supercell the potential has 0.58 eV for the saddle that limits its own easiest path, and on the same structures, with no atom moved, a second potential, PET-OMat, has 0.44 eV."]}, "run_times": {"this_calculation": ["The learned potential PET-MAD, relaxations and nudged elastic bands for an interstitial's hops (65 atoms, at least 6 paths, minima and saddles relaxed again with 257 atoms): 4.6 min on 16 vCPUs (Intel Xeon)."]}}